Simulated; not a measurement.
{"formula": "NbIr", "space_group": "Pmma", "property": "electric field gradients and quadrupole couplings", "method": {"name": "r²SCAN", "program": "our DFT code", "known_error": "In our tests on 74 crystals, 83 quadrupole couplings of various elements lay typically 10% from the measured ones, and within 25% four times in five, though small ones can be far off."}, "notes": ["The gradients are for atoms at rest. Vzz is the tensor's principal value of largest size. A coupling is the size of eQVzz/h, for the isotope's tabulated quadrupole moment Q (Stone, IAEA, INDC(NDS)-0833, 2021). A site's number counts its element's sites in the structure's order. The gradients are calculated with harder PAW data than usual, which can change the gradients at elements other than Ir by about a tenth.", "Spin–orbit coupling is left out, which can move the gradients at and beside Ir. In our tests it moved some heavy elements' by next to nothing, and Bi's in Bi₂Se₃ by over half.", "The remaining notes are on the crystal's structure and ground state.", "A real form can lie above another if it is made at high pressure or temperature. DFT can also misrank two forms, as r²SCAN puts rutile above anatase, and hcp Co above bcc."], "caution": "Some of these results are doubtful; see the notes after them.", "values": {"sites": {"Nb1": {"Vzz_1e21_V_per_m2": 1.14, "asymmetry": 0.71, "isotope": "93Nb", "quadrupole_coupling_size_MHz": 8.84, "highest_NQR_line_MHz": 1.41}, "Nb2": {"Vzz_1e21_V_per_m2": -1.62, "asymmetry": 0.31, "isotope": "93Nb", "quadrupole_coupling_size_MHz": 12.5, "highest_NQR_line_MHz": 2.07}}}, "structure": {"cell": {"a": 13.749, "b": 2.856, "c": 4.846}, "sites": [["Nb", "2e", 0.25, 0, 0.0448], ["Nb", "4i", 0.0852, 0, 0.6701], ["Ir", "2f", 0.25, 0.5, 0.5354], ["Ir", "4j", 0.0824, 0.5, 0.1734]], "relaxed_in": "r²SCAN", "starting_structure": "a calculated one from the Materials Project"}, "ground_state": {"method": "r²SCAN", "program": "our DFT code", "energy_above_hull_meV_per_atom": 8, "magnetic_order": "none"}, "notes_on_the_results": {"notes": ["At Ir1, a coarser mesh of k-points changes the gradient by 19%.", "At Ir2, a coarser mesh of k-points changes the gradient by 6%.", "By Löwdin's projections, Ir1's d orbitals hold 7.88 electrons, and dxy + dx²−y² − (dxz + dyz)/2 − dz² is −0.02, with z along the axis of Vzz; Ir2's d orbitals hold 7.92 electrons, and dxy + dx²−y² − (dxz + dyz)/2 − dz² is −0.01, with z along the axis of Vzz. These counts move charge from anions to cations, so they compare only between sites with like neighbours, and to about 0.03 electron. A positive imbalance makes Vzz more positive, but uneven p orbitals, which aren't counted, often outweigh it.", "The gradient at Ir1 and Ir2 is less sure than the known error says. In our repeats of gradients over 0.3 × 10²¹ V/m² that passed our other checks, our DFT code's and VASP's sizes differed by over a quarter at 17 of 48 sites of Ni and 12 of 44 of Ir, against 4% of all others.", "At Nb1 and Nb2, a coarser mesh of k-points may change the gradient by up to a quarter, or by 0.04 × 10²¹ V/m² where it is small.", "The remaining notes are on the crystal's structure and ground state.", "The crystal lies 8 meV per atom above another structure of this formula, in space group Cmcm."]}, "run_times": {"this_property": ["Our DFT code, r²SCAN single point with electric field gradients, 2 runs (12 atoms, 800 eV cutoff): 29 s (480 k-points) and 58 s (1,020 k-points) on 16 vCPUs (AMD EPYC).", "Our DFT code, r²SCAN single point (12 atoms, 480 k-points): 8 s on 16 vCPUs (AMD EPYC).", "Together these used 25 vCPU-minutes."]}}